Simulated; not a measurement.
{"fragment": "SiH3SiH2SiH2", "formula": "Si3H7", "covered_by": "F*, 20 in the cell, or 14.8 a nm²", "face": "Mo₃Si(110)", "about": "Part of a network of reactions for the thermal atomic layer deposition of Mo3Si on itself. The slab was cut from the crystal at rev-vdW-DF2's lattice (a = 4.891 Å), and is 6.7 Å thick, with its lowest 44% of atoms held and Si outermost. In rev-vdW-DF2 it had the lowest surface energy of 15 endings of 5 low-index faces that aren't polar, each in its smallest cell, at chemical potentials midway between those of the film's equilibria with its two neighbouring solids. In rev-vdW-DF2's tests of this slab with Cl, CO and an adatom, a finer k-mesh than the energies' moved an energy of adsorption by up to 0.008 eV (0.5%), a wider cell (where the site was the same) by 0.005 eV (0.3%), and more held layers by 0.05 eV (3.1%), where the percentages are of those energies' mean size.", "method": "Plane-wave PAW DFT in our DFT code. rev-vdW-DF2 made the structures and vibrations, from starts that learned potentials proposed, and r²SCAN+rVV10, optB88-vdW and RPBE are single points on those structures. optB88-vdW is close kin to rev-vdW-DF2, so their agreement shows little. RPBE has no dispersion, so it binds large fragments too weakly, to the slab and to each other. A star marks what is adsorbed. Energies are electronic, with no zero-point energy unless they say so. PET-MAD ran with D3 dispersion. The slab is Mo48Si24, with its lowest 32 atoms held, in a cell of 1.35 nm² by 25 Å, with a dipole correction. Its k-mesh is 2×2 shifted for structures and 3×3 shifted for energies, which are extrapolated from a Gaussian smearing of 0.2 eV. Each energy had a search for lower electronic states. rev-vdW-DF2's also tested for a magnet, and the other methods have spin only where it found one. In a bond or a structure the slab's atoms are marked (s) and the layer's (l), and z is from the slab's highest atom under the layer alone. Atoms count as bonded within 1.22 times the sum of their covalent radii plus 0.1 Å, and hollows of different stacking aren't told apart. Wavenumbers are with the slab held still, so by the reduced mass the stretch of a bond to one of its atoms is too low, by up to about half where that atom is much the lighter. The layer is held still too, so the stretch of a heavy atom's bond to one of its light atoms can be several times too low. The layer's copies are spectators, and whatever the equation names is added to them. Every structure has that same count, which stay whole on the slab but are arranged anew, and its energy is taken against the layer alone, as its own search arranged it, which needn't be the lowest way. What is added can squeeze the spectators into the rest of a small cell, which can cost more than on a wide face at this coverage. Only a metal atom that is added, bare or in a complex, may bond to spectators, and not if one of its ligands is their like. Any other bond to one counts as another species, and so as another step. Whether such a layer would form, or last at a process's temperature, isn't tested here.", "the_layer_alone_in_rev-vdW-DF2": {"copies_by_their_bonds": {"F to 1 Mo and 1 Si": 13, "F to 1 Si": 7}, "it_rebuilds_the_face": "It moves atoms of the slab by up to about 1.2 Å."}, "known_errors": ["Against 9 binding energies of H, O and small molecules on Ru, Rh and Ir, derived from measurements, the mean absolute error was 0.33 eV (29% of the mean size) in rev-vdW-DF2, 0.49 (43%) in r²SCAN+rVV10, 0.33 (29%) in optB88-vdW and 0.29 (25%) in RPBE. In rev-vdW-DF2, all of them were too strong. RPBE's error is mostly that of NH₃ and two alkanes, which it binds too weakly or not at all. In rev-vdW-DF2, 7 differences between them of over 0.2 eV (0.61 on average) were 25% off, and 100% had the right sign. So rev-vdW-DF2 missed our pass mark (0.2 eV and 25%, with differences under 50% off and 85% right in sign). Trends between faces are barely tested. No measured case had a halogen, a precursor or a large ligand, or was on Mo or a compound.", "That check is of clean faces. Among spectators only two values were checked, water's binding among O on Ru and CO's barrier to burning among O on Rh (with 0.44 of a layer, against the measured 0.5), and the mean absolute error was 0.18 eV (20% of the mean size) in rev-vdW-DF2, 0.33 (37%) in r²SCAN+rVV10, 0.18 (21%) in optB88-vdW and 0.27 (30%) in RPBE. These are too few for a pass.", "A lower arrangement may exist. A fragment that is no step's reactant has seldom had such a start.", "Of 161 random states and tops on covered faces, a search twice as long from another seed found one lower by over 0.1 eV for 29 (18%), by 1.12 eV at most, and only a higher one for 25. It found one for 1 of the 2 that had none.", "In 14 random cases with no spin in the narrower cells, VASP's r²SCAN+rVV10 gave the saddles' heights over their two ends within 0.008 eV of this program's on average (1.0% of their mean size), and 0.04 eV at worst."], "search": "The learned potential PET-MAD relaxed 120 starts, and then 96 changes to the lowest. Some were set aside, as one of the slab's atoms left its site (32 starts); a spectator rose out of contact with the slab (21 starts); it bonded to a spectator (16 starts); it broke up (11 starts). Another learned potential relaxed the lowest again. DFT relaxed 5 of the proposed structures.", "reaction": "3 SiH4(g) → SiH3SiH2SiH2* + 2.5 H2(g)", "its_energy_eV": {"covered": {"rev-vdW-DF2": -0.37, "r²SCAN+rVV10": -0.49, "optB88-vdW": -0.34, "RPBE": 0.97, "range": "1.46 eV, 269% of their mean size (0.15 eV without RPBE)", "signs": "differ, but only by RPBE's"}, "clean": {"rev-vdW-DF2": -1.97, "r²SCAN+rVV10": -2.07, "optB88-vdW": -1.69, "RPBE": -0.87}}, "rise_from_the_clean_face_eV": {"rev-vdW-DF2": 1.6, "r²SCAN+rVV10": 1.59, "optB88-vdW": 1.35, "RPBE": 1.84, "range": "0.49 eV, 31% of their mean size (0.25 eV without RPBE)", "signs": "agree"}, "in_rev-vdW-DF2": {"bonded": "Si to 2 Mo and 1 Si; H to 1 Mo", "bonded_on_the_clean_face": "Si to 2 Mo and 1 Si; H to 1 Mo (×2); Si to 2 Mo and 2 Si", "bonds_to_the_slab_Å": {"Si1–Si(s)": [2.62], "Si1–Mo(s)": [2.67, 2.77], "H3–Mo(s)": [1.88]}, "own_bonds_Å": {"Si1–H2": 1.5, "Si1–H3": 1.64, "Si1–Si4": 2.37, "Si4–H5": 1.5, "Si4–H6": 1.49, "Si4–Si7": 2.35, "Si7–H8": 1.49, "Si7–H9": 1.49, "Si7–H10": 1.49}, "bader_charge_e": 0.1, "bader_charges_e": {"Si1": 0.86, "Si4": 1.4, "Si7": 2.08}, "work_function_eV": {"the_layer_alone": 6.39, "with_it": 5.78}, "wavenumbers_cm-1": "44 52 87 109 127 147 211 231 380 398 434 490 509 600 637 665 730 774 839 901 916 918 1324 1391 2125 2131 2154 2173 2187 2195", "to_the_nearest_spectators_Å": ["H6–F(l) 2.51", "Si4–F(l) 2.82", "Si1–F(l) 2.98"], "structure_Å": "Si1 0.00 0.00 0.99; H2 0.52 -1.16 1.78; H3 1.49 0.57 0.61; Si4 -1.00 1.22 2.75; H5 -1.72 0.10 3.43; H6 -1.99 2.24 2.31; Si7 0.73 2.09 4.08; H8 1.05 3.48 3.65; H9 1.94 1.22 3.96; H10 0.27 2.09 5.50; Mo(s) -1.34 0.13 -1.32; Mo(s) 1.64 0.21 -1.23; Si(s) 0.00 -2.06 -0.63; F(l) -2.86 3.75 0.50; F(l) 0.29 2.88 0.87; F(l) -0.25 -2.96 0.72"}, "notes_on_the_results": {"doubts": ["SiH3SiH2SiH2*, with the layer, moves an atom of the slab by about 1.26 Å, so it doesn't simply lie on the face as that was cut."]}, "run_times": ["a search for a fragment's layers with the learned potential PET-MAD (104 atoms): 5,550 s on 16 vCPUs (AMD EPYC).", "anneals by molecular dynamics, and relaxations with a learned potential, and not DFT (92 atoms): 136 s on one shared H100.", "relaxations with a learned potential, and not DFT, 2 runs (92 to 102 atoms): 1 to 2 s each on one shared H100.", "rev-vdW-DF2 relaxation of a slab in our DFT code, 10 runs (92 to 102 atoms): 91 to 281 s each on 16 vCPUs (AMD EPYC, Intel Xeon).", "rev-vdW-DF2 single point on a slab in our DFT code, with a search for lower electronic states, 7 runs (92 to 102 atoms): 50 to 875 s each on 16 vCPUs (AMD EPYC, Intel Xeon).", "a search for a fragment's poses with the learned potential PET-MAD (82 atoms): 605 s on 16 vCPUs (AMD EPYC).", "a search for a fragment's poses among spectators with the learned potential PET-MAD (102 atoms): 1,544 s on 16 vCPUs (AMD EPYC).", "r²SCAN+rVV10 single point on a slab in our DFT code, with a search for lower electronic states, 3 runs (92 to 102 atoms): 155 to 272 s each on 16 vCPUs (AMD EPYC, Intel Xeon).", "optB88-vdW single point on a slab in our DFT code, with a search for lower electronic states, 3 runs (92 to 102 atoms): 59 to 208 s each on 16 vCPUs (AMD EPYC, Intel Xeon).", "RPBE single point on a slab in our DFT code, with a search for lower electronic states, 3 runs (92 to 102 atoms): 82 to 101 s each on 16 vCPUs (Intel Xeon).", "rev-vdW-DF2 force constants of an adsorbate by finite differences in our DFT code, 2 runs (102 atoms): 472 to 1,418 s each on 16 vCPUs (AMD EPYC, Intel Xeon)."]}